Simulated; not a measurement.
{"formula": "HfSe2Cl12", "space_group": "Fdd2", "property": "Bader charges", "method": {"name": "r²SCAN+rVV10, with Bader's analysis of the density", "program": "our DFT code", "known_error": "In our tests on over 100 crystals, our DFT code's and VASP's mean charges of an element differed by 0.01 e in the median, and by about 0.3 e at most, in perchlorates, where our DFT code's match a calculation with all the electrons."}, "notes": ["Sites are numbered by element in the order of the structure's list, and are given only where an element's atoms differ by 0.05 e or more.", "A Bader charge is not an oxidation state: in a salt it's usually smaller, and in an alloy it also counts how the atoms share the space.", "Our own script averages the atoms' charges, and gives any maximum of the density on a bond between two like atoms of a non-metal or metalloid to those atoms.", "The values leave out spin–orbit coupling.", "The remaining notes are on the crystal's structure and ground state.", "In a crystal of molecules, the gap in r²SCAN+rVV10 was typically 35 to 45% narrower than by G₀W₀ in our tests."], "values": {"mean_charges_e": {"Hf": 2.49, "Se": 1.34, "Cl": -0.43}, "charges_of_unlike_sites_e": {"Cl1": -0.26, "Cl2": -0.27, "Cl3": -0.59, "Cl4": -0.26, "Cl5": -0.6, "Cl6": -0.61}, "mean_basin_volumes_Å3": {"Hf": 11.4, "Se": 14.3, "Cl": 29.4}}, "structure": {"cell": {"a": 11.572, "b": 12.636, "c": 21.527}, "sites": [["Hf", "8a", 0, 0, 0], ["Se", "16b", 0.0089, 0.2198, 0.5821], ["Cl", "16b", 0.1141, 0.1644, 0.5045], ["Cl", "16b", 0.1184, 0.1595, 0.6569], ["Cl", "16b", 0.1211, 0.1595, 0.9996], ["Cl", "16b", 0.1189, 0.4065, 0.0799], ["Cl", "16b", 0.1204, 0.4188, 0.5814], ["Cl", "16b", 0.1242, 0.1697, 0.1718]], "relaxed_in": "r²SCAN+rVV10", "starting_structure": "a measured one from the Crystallography Open Database"}, "ground_state": {"method": "r²SCAN+rVV10", "program": "our DFT code", "energy_above_hull_meV_per_atom": 0, "magnetic_order": "none"}, "run_times": {"this_property": ["Our DFT code, r²SCAN+rVV10 single point with Bader charges (30 atoms, 63 k-points): 72 s on 16 vCPUs (Intel Xeon)."]}}